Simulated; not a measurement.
{"formula": "YPd14Sb", "space_group": "P4/mmm", "property": "Mössbauer parameters", "of": {"nucleus": "121Sb"}, "method": {"name": "r²SCAN", "program": "dft", "known_error": "In our tests its isomer shifts missed 16 measured ones by 0.5 mm/s on average, and its quadrupole couplings missed 83 measured ones of various elements, three of them Sb's, by 10% in the median."}, "notes": ["The parameters are for atoms at rest. Velocities are for the γ ray of 37.13 keV. The coupling is eQVzz, for the ground level's tabulated quadrupole moment Q of −543 mb (Stone, IAEA, INDC(NDS)-0833, 2021).", "The isomer shift is against InSb, from the density at the nucleus by a straight line that is fitted to the measured shifts of 16 sites. In our tests that line put InSb itself at +0.47 mm/s, and not at zero. How well it ranks similar crystals hasn't been tested.", "Spin–orbit coupling is left out, which can move the gradients at and beside Sb. In our tests it moved some heavy elements' by next to nothing, and Bi's in Bi₂Se₃ by over half."], "structure": {"cell": {"a": 5.651, "c": 7.898}, "sites": [["Y", "1a", 0, 0, 0], ["Pd", "1b", 0, 0, 0.5], ["Pd", "1d", 0.5, 0.5, 0.5], ["Pd", "2e", 0, 0.5, 0.5], ["Pd", "2f", 0, 0.5, 0], ["Pd", "8r", 0.2524, 0.2524, 0.2547], ["Sb", "1c", 0.5, 0.5, 0]], "relaxed_in": "r²SCAN", "starting_structure": "a calculated one from the Alexandria database"}, "values": {"sites": {"Sb": {"isomer_shift_mm_per_s": 1.73, "quadrupole_coupling_mm_per_s": 1.27, "Vzz_1e21_V_per_m2": -2.91, "asymmetry": 0, "Vzz_axis": "along c"}}}, "ground_state": {"method": "r²SCAN", "program": "dft", "energy_above_hull_meV_per_atom": 27, "magnetic_order": "none"}, "notes_on_the_results": {"notes": ["By Löwdin's projections, Sb's valence shell holds 1.53 s and 3.14 p electrons, of which the p orbital along the axis of Vzz holds 1.06 electrons, and the two across it 1.04 each on average. These counts move charge from anions to cations, so they compare only between sites with like neighbours, and to about 0.03 electron. In our tests an imbalance of under 0.2 electron followed the gradient poorly. In a few test crystals an s electron was worth about −19 mm/s of shift, and a p electron +1."]}, "run_times": {"this_property": ["r²SCAN single point with electric field gradients (16 atoms, 720 k-points): 24 s on 16 vCPUs (Intel Xeon).", "r²SCAN single point with electric field gradients (16 atoms, 392 k-points): 93 s on 4 vCPUs (Intel Xeon).", "r²SCAN single point (16 atoms, 864 k-points): 24 s on 16 vCPUs (AMD EPYC).", "Together these used 19 vCPU-minutes."]}}